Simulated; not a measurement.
{"material": "AlN with Hf on 12.5% of the cation sites and compensating vacancies on 4.17% of the cation sites, stress-free", "series": ["AlN with 3n Hf on cation sites and n cation vacancies, in a cell of 48 formula units, stress-free: the number n changes", "Wurtzites with 6 Hf on cation sites and 2 cation vacancies, in a cell of 48 formula units, stress-free: the host changes", "AlN with 6 X on cation sites and 2 cation vacancies, in a cell of 48 formula units, stress-free: the element X changes"], "method": "Plane-wave PAW DFT in our DFT code, with static nuclei, in a neutral periodic cell of 48 formula units, Al40Hf6N48. Structures were searched with the learned potential PET-MAD, which also proposed the steps, and relaxed on r²SCAN+rVV10's forces at the k-point (¼, ¼, ¼). Values in r²SCAN, PBEsol and LDA are each relaxed again in that functional, on its own lattice, and HSE06's are single points on the r²SCAN+rVV10 structures. Energies, gaps and charges are taken on four k-points that include Γ, after a search for lower electronic states, which also tries spin in the main method, and in the others if the gap is narrow. A gap is between the last filled and the first empty level there, a defect's included. The smooth cutoff is centred at 570 eV, or 510 eV in HSE06. The cell's size and c/a are free, and it keeps its hexagonal shape. The cations are in one fixed quasi-random arrangement. Coordinations are Hoppe's effective ones, with their weighted bond lengths. The dopants' and vacancies' sites aren't searched again in the reversed state, so it can differ in energy. Uniform reversal is a climbing elastic band on which the columns of atoms along c are held in step. The atoms are otherwise free. A barrier is its top over the starting state. That top wasn't tested for a second unstable direction, so a lower way may lie beside it. The polarisation is half the charge that a reversal moves along c, by Berry phases. Those phases, and the images' and the reversed state's energies, are at (¼, ¼, ¼). The steepest slope is the field along c at which the band's own path would run downhill throughout. Nothing is relaxed in a field, so it only estimates the intrinsic coercive field. Real films switch by nuclei and moving walls, at lower fields. The free path holds no atoms, and its barrier depends on the cell's size. It was searched with PET-MAD, on which its way between the saddles rests. The other methods have only the saddle that is highest in the main one.", "known_errors": ["The checks against measurements give mean differences, for r²SCAN+rVV10 unless another method is named. Our marks were set beforehand. A value's is in brackets, and changes between compositions or stresses have to be within 50% of their size, with 80% going the right way.", "The polarisation, against the remanent one of AlScN, AlBN, AlYN, AlGdN, GaScN and ZnMgO films: 7% off on 15 values (mark 10%); the changes are 37% off; 6 of 6 go the right way. This met our marks.", "The steepest slope of a uniform reversal's energy against its polarisation, in stress-free cells, against alloy films' coercive fields: 4.0 times as large on 9 values (mark 50%). This missed our marks. In clamped AlScN it's 6 times. Films switch by nuclei and moving walls.", "That slope's relative changes, against those of coercive fields: the changes are 39% off; 12 of 14 go the right way. This met our marks.", "Barriers have no measured values. Other dopants weren't checked, nor the effects of vacancies.", "VASP's r²SCAN+rVV10 differs by 1% on 6 barriers (of 228 meV per formula unit on average).", "In undoped crystals, on 24 barriers (of 409 meV per formula unit on average), the differences from the RPA are 3% for r²SCAN+rVV10, 4% for r²SCAN, 8% for PBEsol, 4% for LDA and 2% for HSE06.", "The free path is searched twice, the second time harder, and the lower sound one is kept. ", "Our DFT code warns that the Berry phases' mesh is coarse, but 2×2×4 k-points changed 7 polarisations by 0.2% at most.", "Another quasi-random arrangement of the dopants changed 12 uniform barriers by 4% on average, and 19 meV per formula unit at most."], "starting_state": {"r²SCAN+rVV10": {"a_A": 3.18, "c_A": 4.955, "c_over_a": 1.558, "mean_u": 0.3941, "least_and_most_buckling_of_a_column_A": [0.06, 0.61], "volume_per_cation_site_A3": 21.69, "by_element": {"Al": {"coordination": 4.0, "bond_A": 1.895, "bader_charge_e": 2.5}, "Hf": {"coordination": 4.1, "bond_A": 2.053, "bader_charge_e": 2.35}, "N": {"coordination": 3.7, "bond_A": 1.907, "bader_charge_e": -2.38}}}, "gap_eV": {"r²SCAN+rVV10": 3.17, "HSE06": 4.0}}, "uniform_reversal": {"by the layered hexagonal structure": {"motion": "Each buckled layer flattens, and buckles the other way.", "barrier_meV_per_formula_unit": {"r²SCAN+rVV10": 139.1, "r²SCAN": 148.2, "PBEsol": 108.6, "LDA": 106.1, "HSE06": 137.9}, "polarisation_uC_per_cm2": {"r²SCAN+rVV10": 118.0, "r²SCAN": 118.4, "PBEsol": 116.3, "LDA": 117.5}, "steepest_slope_as_a_field_there_and_back_MV_per_cm": {"r²SCAN+rVV10": [19.5, 19.3], "r²SCAN": [20.3, 20.4], "PBEsol": [15.9, 15.8], "LDA": [16.0, 15.9]}, "reversed_state's_energy_meV_per_formula_unit": {"r²SCAN+rVV10": 4.0, "r²SCAN": 3.5, "PBEsol": 3.7, "LDA": 4.4}, "r²SCAN+rVV10": {"anions'_mean_travel_against_the_cations_A": 1.076, "effective_charge_of_an_anion_over_that_travel_e": -2.97, "images": {"charge_switched_uC_per_cm2": [0.0, 7.9, 19.9, 37.9, 63.3, 96.9, 140.4, 165.1, 186.7, 205.4, 218.8, 228.6, 236.0], "energy_meV_per_formula_unit": [0.0, 9.8, 40.1, 84.0, 123.5, 137.7, 139.0, 132.0, 108.3, 71.1, 36.7, 12.9, 4.0], "largest_force_left_eV_per_A": 0.06}}, "top": {"r²SCAN+rVV10": {"a_A": 3.333, "c_A": 4.285, "c_over_a": 1.286, "mean_u": 0.5201, "least_and_most_buckling_of_a_column_A": [-0.13, -0.02], "volume_per_cation_site_A3": 20.62, "by_element": {"Al": {"coordination": 4.4, "bond_A": 1.94, "bader_charge_e": 2.52}, "Hf": {"coordination": 4.6, "bond_A": 2.066, "bader_charge_e": 2.35}, "N": {"coordination": 4.2, "bond_A": 1.954, "bader_charge_e": -2.4}}}, "gap_eV": {"r²SCAN+rVV10": 2.92, "HSE06": 3.69}}}}, "lowest_free_path_found": {"search": "PET-MAD relaxed 10 paths, towards 1 reversed state. The one that was kept, by its r²SCAN+rVV10 top, began as the route by the layered hexagonal structure, taken by single columns. It has 20 high summits in PET-MAD, of which r²SCAN+rVV10 refined 1.", "barrier_meV_per_formula_unit": {"r²SCAN+rVV10": 69.6, "r²SCAN": 66.4, "PBEsol": 67.6, "LDA": 70.8, "HSE06": 66.6}, "r²SCAN+rVV10": {"barrier_eV_per_cell": 3.34, "barrier_over_the_lowest_uniform_one": 0.5, "columns_at_the_top": {"under a fifth of the way": 4, "on their way": 2, "over four fifths of the way": 18}}, "top": {"r²SCAN+rVV10": {"a_A": 3.183, "c_A": 5.023, "c_over_a": 1.578, "mean_u": 0.5633, "least_and_most_buckling_of_a_column_A": [-0.65, 0.67], "volume_per_cation_site_A3": 22.04, "by_element": {"Al": {"coordination": 3.9, "bond_A": 1.89, "bader_charge_e": 2.5}, "Hf": {"coordination": 4.1, "bond_A": 2.044, "bader_charge_e": 2.35}, "N": {"coordination": 3.7, "bond_A": 1.904, "bader_charge_e": -2.38}}}, "gap_eV": {"r²SCAN+rVV10": 3.19, "HSE06": 3.96}}}, "changes": {"from": "AlN, stress-free", "the barrier to uniform reversal by the layered hexagonal structure, in meV per formula unit": {"r²SCAN+rVV10": -87.1, "r²SCAN": -86.6, "PBEsol": -85.9, "LDA": -88.0, "HSE06": -85.7, "methods_agree_on_the_sign": "yes"}, "the barrier on the lowest free path found, in meV per formula unit": {"r²SCAN+rVV10": -25.4, "r²SCAN": -25.0, "PBEsol": -24.9, "LDA": -25.2, "HSE06": -25.4, "methods_agree_on_the_sign": "yes"}, "the polarisation that reverses by the layered hexagonal structure, in μC/cm²": {"r²SCAN+rVV10": -17.0, "r²SCAN": -16.3, "PBEsol": -17.5, "LDA": -18.5, "methods_agree_on_the_sign": "yes"}}, "r²SCAN+rVV10_structure_at_the_top_by_the_layered_hexagonal_structure": {"cell_A": [[10.0, 0.0, 0.0], [0.0, 11.547, 0.0], [0.0, 0.0, 8.571]], "fractional_positions": {"Al": "0.9969 0.0009 0.9659; 0.1631 0.2485 0.9645; 0.0021 0.1625 0.2165; 0.1612 0.4157 0.2019; 0.9960 0.9990 0.4683; 0.1641 0.2508 0.4681; 0.0019 0.1651 0.7176; 0.1637 0.4134 0.7251; 0.0001 0.5022 0.9572; 0.1611 0.7511 0.9714; 0.9992 0.6688 0.2152; 0.1614 0.9182 0.2059; 0.0020 0.5024 0.4762; 0.1570 0.7512 0.4577; 0.9971 0.6685 0.7185; 0.1587 0.9185 0.7272; 0.3344 0.0001 0.9633; 0.5047 0.2519 0.9987; 0.3296 0.1668 0.2040; 0.5076 0.2483 0.4380; 0.3343 0.1685 0.7311; 0.3359 0.4990 0.9805; 0.5006 0.7577 0.9718; 0.3250 0.6753 0.2096; 0.4981 0.9194 0.2244; 0.5084 0.9158 0.7068; 0.6665 0.9985 0.9676; 0.8343 0.2444 0.9574; 0.6700 0.1551 0.2145; 0.6727 0.0002 0.4664; 0.8348 0.2431 0.4781; 0.6666 0.1603 0.7201; 0.8363 0.4163 0.7178; 0.6613 0.5033 0.9840; 0.8317 0.7504 0.9623; 0.8372 0.9181 0.2148; 0.6724 0.4964 0.4614; 0.8391 0.7522 0.4775; 0.6702 0.6697 0.7102; 0.8341 0.9177 0.7205", "Hf": "0.3304 0.0044 0.4716; 0.5077 0.4075 0.7273; 0.3393 0.4939 0.4364; 0.3363 0.6735 0.7102; 0.8368 0.4104 0.2195; 0.6570 0.6784 0.2435", "N": "0.0006 0.0004 0.2251; 0.1638 0.2509 0.2248; 0.0031 0.1634 0.4794; 0.1586 0.4121 0.4800; 0.9974 0.0024 0.7305; 0.1653 0.2486 0.7290; 0.9994 0.1657 0.9760; 0.1614 0.4144 0.9700; 0.0078 0.5061 0.2296; 0.1591 0.7558 0.2194; 0.9997 0.6660 0.4794; 0.1524 0.9114 0.4816; 0.0009 0.5014 0.7252; 0.1549 0.7565 0.7322; 0.9964 0.6655 0.9757; 0.1640 0.9186 0.9730; 0.3241 0.0015 0.2225; 0.5018 0.2236 0.2198; 0.3346 0.1823 0.4823; 0.5172 0.4078 0.4832; 0.3299 0.9988 0.7311; 0.5033 0.2340 0.7395; 0.3287 0.1676 0.9745; 0.5010 0.4165 0.9766; 0.3116 0.5096 0.2095; 0.4811 0.7604 0.2046; 0.3139 0.6657 0.4699; 0.5080 0.9306 0.4750; 0.3270 0.4948 0.7369; 0.5128 0.7568 0.7459; 0.3273 0.6690 0.9754; 0.4993 0.9253 0.9792; 0.6712 0.9927 0.2262; 0.8350 0.2333 0.2327; 0.6700 0.1649 0.4792; 0.8383 0.4118 0.4829; 0.6709 0.9980 0.7291; 0.8346 0.2483 0.7244; 0.6730 0.1641 0.9770; 0.8369 0.4125 0.9723; 0.6718 0.5039 0.2282; 0.8438 0.7577 0.2323; 0.6857 0.6573 0.4846; 0.8354 0.9175 0.4809; 0.6802 0.5047 0.7381; 0.8359 0.7530 0.7278; 0.6688 0.6691 0.9794; 0.8344 0.9157 0.9759"}}, "run_times": ["one route's r²SCAN+rVV10 relaxations and elastic bands in our DFT code, with starts and steps from PET-MAD (94 atoms): 777 s on 8 vCPUs (Intel Xeon).", "a search for paths with PET-MAD, and its r²SCAN+rVV10 saddles in our DFT code, 2 runs (94 atoms): 2,731 to 4,558 s each on 16 vCPUs (AMD EPYC).", "r²SCAN+rVV10 single points in our DFT code, with a search for lower electronic states and Bader charges (94 atoms): 1,901 s on 8 vCPUs (Intel Xeon).", "the phases, bands and saddle relaxed again in r²SCAN, in our DFT code, with steps from PET-MAD (94 atoms): 623 s on 8 vCPUs (Intel Xeon).", "r²SCAN single points in our DFT code, with a search for lower electronic states (94 atoms): 331 s on 8 vCPUs (Intel Xeon).", "the phases, bands and saddle relaxed again in PBEsol, in our DFT code, with steps from PET-MAD (94 atoms): 472 s on 8 vCPUs (Intel Xeon).", "PBEsol single points in our DFT code, with a search for lower electronic states (94 atoms): 98 s on 8 vCPUs (Intel Xeon).", "the phases, bands and saddle relaxed again in LDA, in our DFT code, with steps from PET-MAD (94 atoms): 497 s on 8 vCPUs (Intel Xeon).", "LDA single points in our DFT code, with a search for lower electronic states (94 atoms): 72 s on 8 vCPUs (Intel Xeon).", "HSE06 single points in our DFT code, with a search for lower electronic states (94 atoms): 618 s on 16 vCPUs (AMD EPYC).", "r²SCAN+rVV10 single points in our DFT code, with a search for lower electronic states and Berry phases (94 atoms): 615 s on 16 vCPUs (Intel Xeon).", "r²SCAN single points in our DFT code, with a search for lower electronic states and Berry phases (94 atoms): 453 s on 8 vCPUs (Intel Xeon).", "PBEsol single points in our DFT code, with a search for lower electronic states and Berry phases (94 atoms): 144 s on 8 vCPUs (Intel Xeon).", "LDA single points in our DFT code, with a search for lower electronic states and Berry phases (94 atoms): 96 s on 8 vCPUs (Intel Xeon)."]}